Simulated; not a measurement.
{"formula": "K7O2Br3", "space_group": "I4/mmm", "property": "refractive index and optical absorption", "method": {"name": "r²SCAN+rVV10 by independent particles, moved to HSE06's gap, without excitons, local fields, phonons or spin–orbit coupling", "program": "dft", "known_error": "In our tests on 54 crystals with direct gaps over 1.2 eV, it missed the refractive index measured below the gap by 3% on average, while Abbe numbers were about a quarter too high, and absorption near the edge was often only half the measured."}, "notes": ["The onsets share the error of HSE06's gap. In our tests on 150 semiconductors to which it gave 1 to 4 eV, HSE06 missed the measured gap by 0.3 eV on average, and was up to about 1 eV too narrow in ionic ones.", "The remaining notes are on the crystal's structure and ground state.", "The gap in r²SCAN+rVV10 is typically 20 to 30% too narrow, by our tests."], "values": {"refractive_index_at_long_wavelengths": 1.62, "electronic_permittivity": 2.64, "refractive_index_at_589_nm": 1.69, "refractive_index_at_589_nm_by_polarisation": {"across c": 1.68, "along c": 1.69}, "birefringence_at_long_wavelengths": 0.013, "birefringence_at_589_nm": 0.004, "abbe_number": null, "onset_of_direct_absorption_at_1_per_μm_eV": 2.35, "onset_above_band_gap_eV": 0.15, "onset_of_direct_absorption_at_10_per_μm_eV": 5.68, "direct_absorption_at_589_nm_per_μm": 0, "efficiency_of_an_ideal_solar_cell_0.5_μm_thick_by_direct_absorption_percent": 13.9}, "structure": {"cell": {"a": 5.123, "c": 26.571}, "sites": [["K", "2a", 0, 0, 0], ["K", "4e", 0, 0, 0.1926], ["K", "8g", 0, 0.5, 0.0956], ["O", "4e", 0, 0, 0.0979], ["Br", "2b", 0, 0, 0.5], ["Br", "4e", 0, 0, 0.3166]], "relaxed_in": "r²SCAN+rVV10", "starting_structure": "a calculated one, made by putting other elements into a structure from the Materials Project or the Crystallography Open Database and relaxing it with the learned potential PET-OMat"}, "ground_state": {"method": "r²SCAN+rVV10", "program": "dft", "energy_above_hull_meV_per_atom": 1, "magnetic_order": "none"}, "notes_on_the_results": {"notes": ["Every transition is moved up by 0.89 eV, which makes the least direct gap 2.20 eV, as in HSE06. That is also its band gap.", "The transition across r²SCAN+rVV10's least direct gap, at Γ, is weak: its Kane energy 2|p|²/m is 0.32 eV, as a mean over polarisations (0.48 across c and 0.00 along c). That is summed over the 2 transitions within about 0.03 eV of the lowest. No transition at that point up to 3.0 eV higher has a mean Kane energy of 1 eV.", "Some polarisation reaches 1 per μm at 2.25 eV, and at 2.49 eV all of them do, a spread of 0.23 eV. By axis, it is first reached at 2.25 eV across c and 2.49 eV along c.", "Up to 9 eV, the mean ε₂, smoothed by 0.1 eV, has a peak of 3.0 at 8.4 eV.", "The mean index rises by 0.0340 from 656 to 486 nm, for an Abbe number of 20.2, which doesn't count, since the crystal absorbs at or near those wavelengths.", "Sunlight (AM1.5G) offers 10.7 mA/cm² above the band gap of 2.20 eV, of which a film 500 nm thick on a mirror, with no reflection at its front, absorbs 8.0. With only the radiative loss of a perfect absorber with that gap, a film's efficiency would be 13.9%."]}, "run_times": {"this_property": ["HSE06 single point with band energies (12 atoms, 49 k-points, bands at 4 k-points): 16 s on 16 vCPUs (AMD EPYC).", "r²SCAN+rVV10 single point with independent-particle optics (12 atoms, 64 k-points, 110 bands, k·p interpolation between the k-points): 58 s on 4 vCPUs (Intel Xeon).", "r²SCAN+rVV10 single point with independent-particle optics (12 atoms, 64 k-points, 1 k-point for the optics, 20 empty bands): 38 s on 4 vCPUs (Intel Xeon).", "Together these used 11 vCPU-minutes."]}}